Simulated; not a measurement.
{"formula": "La4YN5", "space_group": "I4", "property": "Bader charges", "method": {"name": "r²SCAN, with Bader's analysis of the density", "program": "our DFT code", "known_error": "In our tests on over 100 crystals, our DFT code's and VASP's mean charges of an element differed by 0.01 e in the median, and by about 0.3 e at most, in perchlorates, where our DFT code's match a calculation with all the electrons."}, "notes": ["A Bader charge is not an oxidation state: in a salt it's usually smaller, and in an alloy it also counts how the atoms share the space.", "Our own script averages the atoms' charges, and gives any maximum of the density on a bond between two like atoms of a non-metal or metalloid to those atoms."], "values": {"mean_charges_e": {"La": 1.8, "Y": 1.96, "N": -1.83}, "mean_basin_volumes_Å3": {"La": 19.9, "Y": 14.3, "N": 17.2}}, "structure": {"cell": {"a": 8.135, "c": 5.432}, "sites": [["La", "8c", 0.1026, 0.2982, 0], ["Y", "2a", 0, 0, 0.4945], ["N", "2a", 0, 0, 0.0728], ["N", "8c", 0.0954, 0.2893, 0.5419]], "relaxed_in": "r²SCAN", "starting_structure": "a calculated one from the Alexandria database"}, "ground_state": {"method": "r²SCAN", "program": "our DFT code", "energy_above_hull_meV_per_atom": 31, "magnetic_order": "none"}, "notes_on_the_results": {"notes": ["The remaining notes are on the crystal's structure and ground state.", "At its size, the gap in r²SCAN is typically 20 to 40% too narrow, by our tests, and can be under half the real one."]}, "run_times": {"this_property": ["Our DFT code, r²SCAN single point with Bader charges (10 atoms, 256 k-points): 20 s on 4 vCPUs (AMD EPYC)."]}}